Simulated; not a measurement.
{"formula": "FeTiV4O12", "space_group": "C2", "property": "magnetic ordering temperature, exchange couplings and magnons", "method": {"name": "r²SCAN+U (U = 2.5 eV on Fe, 1.4 eV on Ti and 1 eV on V) fit to collinear orders' energies, with a classical Monte Carlo", "program": "The DFT code and UppASD 6.0.2", "known_error": "On oxides and fluorides with a U it was mostly too low, and came within a quarter of the measured ordering temperature for 7 of 9 in our first test but only 1 of 11 in a second, where it gave 0.1 to 2 times the measured one, and it was far too high for a ferromagnetic iodide."}, "notes": ["These values belong to the calculated collinear order, which may well not be the real one, and another order would have others.", "The couplings are from the energies of collinear orders, with the relaxed crystal held. 25 runs were made, in cells of up to 36 atoms. The k-meshes have 18 to 36 points.", "The model leaves out anisotropy, which can hold a collinear order against a small gain.", "The Curie–Weiss temperature is much rougher than an ordering temperature, and can have the wrong sign where couplings compete.", "A coupling's neighbours are the number of such pairs that an atom of its first site has, on average.", "With a U the couplings and magnons may still be too strong. Classical spins order too low, which can hide that in the temperature.", "An element's sites are numbered as they come in the structure.", "The remaining notes are on the crystal's structure and ground state.", "In our tests on oxides, the gap in r²SCAN with a U missed measured ones by 0.5 eV on average, and was about as often too wide as too narrow.", "r²SCAN+U can choose the wrong magnetic order, or give one to a crystal that really has none."], "caution": "The crystal's structure or ground state is in some doubt; see the notes after the results.", "values": {"neel_temperature_K": null, "mean_field_temperature_K": null, "curie_weiss_temperature_K": 4.3, "model_keeps_the_order": false, "magnon_bandwidth_meV": null, "mean_spins_with_what_they_induce_μB": {"Fe": 4.0, "V2": 1.0}, "chief_couplings": [{"pair": "Fe–V2", "distance_Å": 3.14, "neighbours": 2, "spins": "parallel", "J_meV": 1.02}, {"pair": "Fe–V2", "distance_Å": 4.97, "neighbours": 2, "spins": "opposed", "J_meV": 0.17}, {"pair": "Fe–V2", "distance_Å": 5.43, "neighbours": 2, "spins": "opposed", "J_meV": 0.06}, {"pair": "Fe–V2", "distance_Å": 5.62, "neighbours": 2, "spins": "opposed", "J_meV": -1.0}, {"pair": "Fe–V2", "distance_Å": 5.78, "neighbours": 2, "spins": "parallel", "J_meV": 0.22}, {"pair": "Fe–V2", "distance_Å": 5.95, "neighbours": 2, "spins": "parallel", "J_meV": -0.38}, {"pair": "V2–V2", "distance_Å": 4.41, "neighbours": 1, "spins": "opposed", "J_meV": -0.03}, {"pair": "V2–V2", "distance_Å": 4.62, "neighbours": 2, "spins": "opposed", "J_meV": -0.1}, {"pair": "V2–V2", "distance_Å": 5.53, "neighbours": 2, "spins": "opposed", "J_meV": 0.51}, {"pair": "V2–V2", "distance_Å": 6.2, "neighbours": 1, "spins": "opposed", "J_meV": 0.16}, {"pair": "V2–V2", "distance_Å": 6.27, "neighbours": 1, "spins": "parallel", "J_meV": -0.05}, {"pair": "V2–V2", "distance_Å": 6.4, "neighbours": 2, "spins": "parallel", "J_meV": 0.3}, {"pair": "V2–V2", "distance_Å": 6.89, "neighbours": 2, "spins": "parallel", "J_meV": 0.43}, {"pair": "Fe–Fe", "distance_Å": 5.53, "neighbours": 2, "spins": "opposed", "J_meV": -0.05}, {"pair": "Fe–Fe", "distance_Å": 6.89, "neighbours": 4, "spins": "parallel", "J_meV": 0.24}]}, "structure": {"cell": {"a": 10.502, "b": 8.936, "c": 5.529, "beta": 108.79}, "sites": [["Fe", "2a", 0, -0.0052, 0], ["Ti", "2b", 0, 0.1675, 0.5], ["V", "4c", 0.2166, 0.6889, 0.0477], ["V", "4c", 0.2191, 0.4819, 0.5706], ["O", "4c", 0.1027, 0.0229, 0.3898], ["O", "4c", 0.1105, 0.165, 0.8641], ["O", "4c", 0.127, 0.3262, 0.468], ["O", "4c", 0.1504, 0.6238, 0.7399], ["O", "4c", 0.1614, 0.5897, 0.2529], ["O", "4c", 0.1823, 0.8766, 0.0723]], "relaxed_in": "r²SCAN+U (U = 2.5 eV on Fe, 1.4 eV on Ti and 1 eV on V)", "starting_structure": "a calculated one from the Alexandria database"}, "ground_state": {"method": "r²SCAN+U", "program": "dft", "energy_above_hull_meV_per_atom": 62, "magnetic_order": "antiferromagnetic", "kind_of_order_is_decided_in_this_method": false}, "notes_on_the_results": {"notes": ["They are fitted to E = −Σ J e·e over pairs of unit vectors, so a positive J favours parallel spins. There are 16 couplings, out to 6.9 Å, which take in those of longer bonds. Of the couplings, 1 is too small to tell from none, and taken as none. The fit has no separate term for one bond within that reach, at 6.89 Å, so its coupling is either missing or taken in by others. The fit misses the energies by 0.01 meV per spin, where those energies span 3.2 meV per spin.", "All of one atom's couplings add up to: Fe +4.36, V2 +2.08 meV. In such a sum each counts as positive where it favours this order. In the model, parallel spins lie 0.43 meV per spin above this order, with the structure held.", "Cooled in UppASD, the model ends in a spiral or canted state, 0.52 meV per spin below this order. That gain is 26.8% of the cooled state's energy. In that state the V2–V2 pairs at 5.53 Å that are opposed in this order have a mean cosine of +1.00, and the Fe–V2 pairs at 5.95 Å that are parallel in this order have a mean cosine of −0.73.", "In a classical Monte Carlo (UppASD) the cooled state orders at 8.7 K, against 15 K in mean field. Since that state isn't the collinear order that was calculated, neither of its temperatures is given as a value.", "With the same couplings, quantum spins that all had one S would have mean-field and Curie–Weiss temperatures (S + 1)/S times as large as these classical ones. But the model's moments differ in size, and if the real spins do too, no such factor holds.", "The remaining notes are on the crystal's structure and ground state.", "The magnetic order is undecided, since the lowest states are too close to rank with confidence.", "The gap depends on the order: in r²SCAN+U and on the same k-points, another state, with a net moment of 6.0 μB per formula unit, has a gap that is 0.12 eV narrower."]}, "run_times": {"this_property": ["r²SCAN+U single point, 23 runs (spin-polarised): from 14 s (18 atoms, 36 k-points) to 43 s (36 atoms, 30 k-points) on 16 vCPUs (AMD EPYC), summing to 11 min.", "r²SCAN+U single point, 2 runs (18 atoms, 36 k-points, spin-polarised): 36 to 38 s each on 4 vCPUs (AMD EPYC).", "UppASD, classical Heisenberg Monte Carlo temperature scan with the model's ground state (6 spins and 52 couplings per cell, supercells of some thousands of spins): 18 s on 16 vCPUs (Intel Xeon).", "Together these used 3.0 vCPU-hours."]}}